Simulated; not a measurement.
{"formula": "Sc3Pd3Al2", "space_group": "P6_3/mcm", "property": "optical response and colour of a metal", "method": {"name": "r²SCAN", "program": "dft", "known_error": "In our tests on 21 metals, its reflectance near 633 nm missed the measured one by 4 percentage points in the median, but by 19 to 28 in copper, TiN and AuAl₂, and in an earlier test by 38 in VN."}, "notes": ["The spectrum is that of independent particles, without local fields or spin–orbit coupling. The free electrons' damping isn't calculated, but taken as 0.1 eV. The transitions between bands are smeared by 0.1 eV, and their lifetimes, which would smooth peaks and dips, are left out.", "A reflectance is a flat surface's at normal incidence, and the colour is that of its mirror reflection in daylight. They and ε are means over polarisations. The film is free-standing and has that mean ε, and the sunlight is AM1.5G. The sphere is far smaller than the wavelength, and a value for a range is a mean over photon energy.", "The lowest plasmon is taken as the first energy at which ε₁ rises through zero with an ε₂ under 2, or under 5 if that zero is sharp. The strongest peak of energy loss can lie far higher. Over 8 eV ε₁ often grazes zero, so the plasmon can be many eV wide, and another zero could have counted. Its energy hasn't been tested against measurement."], "structure": {"cell": {"a": 7.788, "c": 5.36}, "sites": [["Sc", "6g", 0.255, 0, 0.25], ["Pd", "6g", 0.5967, 0, 0.25], ["Al", "4d", "1/3", "2/3", 0]], "relaxed_in": "r²SCAN", "starting_structure": "a calculated one from the Alexandria database"}, "values": {"unscreened_plasma_energy_of_free_electrons_eV": 3.56, "least_unscreened_plasma_energy_over_polarisations_eV": 3.05, "polarisation_of_plasmon_and_onset": "along c", "lowest_plasmon_eV": 13.21, "interband_onset_eV": null, "reflectance_percent": {"450 nm": 48, "550 nm": 54, "633 nm": 57, "650 nm": 57}, "permittivity_at_633_nm": {"ε1": -5.1, "ε2": 17}, "interband_ε2": {"0.5 eV": 74, "0.75 eV": 54, "1 eV": 38, "1.25 eV": 27, "1.5 eV": 24, "2 eV": 16, "3 eV": 8.8, "5 eV": 9.3}, "plasmonic_quality_−ε1/ε2_at_633_nm": 0.31, "colour_CIELAB": {"L*": 79, "a*": 0, "b*": 7, "C*": 7}, "sunlight_absorbed_by_an_opaque_piece_percent": 40, "daylight_through_a_10_nm_film_percent": 30, "width_of_hyperbolic_range_eV": 0.0, "absorption_of_a_small_sphere_in_water_um2_per_um3": {"400 to 700 nm": 21, "700 to 1350 nm": 5.9}, "mean_interband_ε2_from_800_to_2500_nm": 40}, "ground_state": {"method": "r²SCAN", "program": "dft", "energy_above_hull_meV_per_atom": 44, "magnetic_order": "none"}, "notes_on_the_results": {"notes": ["The free electrons' plasma energy is 3.56 eV (3.0 across c and 4.4 along c). The plasmon is given for light polarised along c, where the crystal conducts best. That polarisation's ε₁ first rises through zero at 1.76 eV, but with an ε₂ of 11 that is too damped to count as a plasmon. The lowest zero that is sharp, or has little loss, is the plasmon at 13.21 eV.", "Up to 8 eV, the mean ε₂ of the transitions between bands has a local peak of 11 at 4.4 eV. For light polarised along c, the ε₂ of the transitions between bands is already over 1 at 0.3 eV, the lowest energy that is looked at, so no onset is given. A clear window, in which it stays under 1 just above the plasmon, is looked for only where the plasmon lies under 5 eV.", "At 633 nm, by axis, ε is −8.4 + 18i across c and 1.5 + 14i along c. Depending on the polarisation, it reflects 63% across c and 46% along c, a contrast of 16 points by the unrounded values.", "The absorption of a small sphere of it in water has no strong, clear peak between 0.5 and 5 eV, but rises to 57 μm² per μm³ by 5 eV. The sphere's plasmon needs ε₁ near −3.5 and a small ε₂.", "From 1.76 eV to 2.26 eV, ε₁ is negative for one polarisation and positive for another, and that is the widest of several such stretches. But to count as hyperbolic it has to be larger in size than ε₂ in both, and no such range is 0.05 eV wide. Within that stretch it comes nearest at 1.88 eV, where ε is −8.7 + 19i across c and 2.0 + 13i along c."]}, "run_times": {"this_property": ["r²SCAN single point with independent-particle optics (16 atoms, 288 k-points, 240 bands, k·p interpolation between the k-points): 3.1 min on 4 vCPUs (Intel Xeon)."]}}